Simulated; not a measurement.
{"formula": "CuMg(SeO4)2", "space_group": "P2_1/c", "property": "dielectric response", "method": {"name": "r²SCAN finite displacements for the vibrations and the Born charges, by forces and Berry phases, and HSE06 perturbation theory for the electronic permittivity, at 0 K, in its magnetic order", "program": "dft", "known_error": "In our tests of this method on magnetic insulators in which HSE06 gave a value, most of them with a U, the electronic permittivity was typically 5% from the measured one (12 crystals, whose mean errors reached 10%), and the static one typically 7% (15, many measured at room temperature, whose mean errors reached 21%)."}, "notes": ["Perturbation theory here doesn't take r²SCAN with spin, so the electronic permittivity is HSE06's, on the same structure.", "The indices and the reflectance, at normal incidence, hold well below the gap and above the vibrations, and the polarisability is by Clausius and Mossotti's relation. A single permittivity is a mean over directions, and the single index and the reflectance follow from the mean electronic permittivity. The principal indices are listed lowest first, and the birefringence is their spread.", "Tensors have x along a and y in the plane of a and b, and a Born tensor is that of the atom at its site's listed position, with a row for each direction of the field. An element's sites are numbered in the structure's order.", "The listed frequencies are harmonic, at Γ and transverse, with each degenerate set given once. Stability away from Γ wasn't calculated.", "The remaining notes are on the crystal's structure and ground state.", "r²SCAN can choose the wrong magnetic order, or give one to a crystal that really has none."], "caution": "The crystal's structure or ground state is in some doubt; see the notes after the results.", "structure": {"cell": {"a": 5.024, "b": 8.845, "c": 8.061, "beta": 122.52}, "sites": [["Cu", "2a", 0, 0, 0], ["Mg", "2d", 0.5, 0, 0.5], ["Se", "4e", 0.1857, 0.1834, 0.7257], ["O", "4e", 0.1515, 0.6352, 0.9676], ["O", "4e", 0.1784, 0.127, 0.2438], ["O", "4e", 0.2455, 0.1211, 0.9357], ["O", "4e", 0.4829, 0.1284, 0.7115]], "relaxed_in": "r²SCAN", "starting_structure": "a guess, made by putting other elements into another crystal's structure, and relaxing or resizing it with learned potentials"}, "values": {"static_permittivity": 6.63, "electronic_permittivity": 2.97, "ionic_permittivity": 3.66, "refractive_index": 1.72, "principal_refractive_indices": [1.68, 1.742, 1.749], "birefringence": 0.069, "reflectance_below_the_gap": 0.071, "electronic_polarisability_Å3_per_formula_unit": 14.3, "static_permittivity_tensor": [[6.29, 0, -0.2], [0, 7.77, 0], [-0.2, 0, 5.84]], "electronic_permittivity_tensor": [[2.92, 0, -0.12], [0, 3.03, 0], [-0.12, 0, 2.96]], "born_charges_e": [{"site": "Cu", "mean": 2.18, "tensor": [[2.09, 0.22, -0.03], [0.48, 2.3, 0.54], [-0.57, 0.02, 2.15]]}, {"site": "Mg", "mean": 2.36, "tensor": [[2.46, -0.25, -0.47], [-0.02, 2.29, -0.19], [0.39, 0.23, 2.33]]}, {"site": "Se", "mean": 3.73, "tensor": [[3.61, 0.47, -0.52], [-0.1, 4.03, -0.14], [-0.11, -0.54, 3.55]]}, {"site": "O1", "mean": -1.4, "tensor": [[-1.54, 0.33, -0.3], [0.3, -1.2, 0.19], [-0.47, 0.2, -1.46]]}, {"site": "O2", "mean": -1.63, "tensor": [[-0.88, 0.3, 0.1], [-0.05, -2.57, -0.13], [-0.05, -0.41, -1.43]]}, {"site": "O3", "mean": -1.47, "tensor": [[-1.43, -0.49, 0.75], [-0.52, -1.32, 0.6], [0.66, 0.52, -1.67]]}, {"site": "O4", "mean": -1.5, "tensor": [[-2.03, 0.5, 0.22], [0.56, -1.23, -0.05], [0.07, -0.04, -1.24]]}], "infrared_active_frequencies_cm-1": [63, 90, 103, 123, 127, 140, 159, 168, 175, 191, 217, 219, 224, 262, 263, 278, 281, 286, 314, 360, 372, 383, 389, 394, 402, 434, 436, 449, 468, 517, 552, 761, 776, 861, 865, 889, 891, 922, 932], "permittivity_that_each_adds": [0.0, 0.32, 0.28, 0.04, 0.11, 0.03, 0.01, 0.06, 0.04, 0.12, 0.06, 0.05, 0.01, 0.46, 0.07, 0.07, 0.32, 0.09, 0.08, 0.13, 0.01, 0.1, 0.07, 0.0, 0.11, 0.01, 0.03, 0.09, 0.1, 0.2, 0.0, 0.22, 0.03, 0.13, 0.02, 0.02, 0.05, 0.1, 0.0], "other_optical_frequencies_cm-1": [106, 109, 131, 138, 174, 177, 188, 197, 212, 216, 286, 291, 340, 376, 378, 387, 397, 398, 420, 426, 496, 521, 757, 808, 864, 880, 884, 909, 927, 942], "highest_polar_longitudinal_frequency_cm-1": 983}, "ground_state": {"method": "r²SCAN", "program": "dft", "energy_above_hull_meV_per_atom": 0, "magnetic_order": "antiferromagnetic"}, "notes_on_the_results": {"notes": ["Of the 3.66 that the ions add to the mean permittivity, 0.46 comes from the vibration at 262 cm⁻¹ (kinetic energy 57% Mg and 34% O), 0.32 from that at 281 cm⁻¹ (61% Mg and 31% O) and 0.32 from that at 90 cm⁻¹ (64% Cu, 20% O and 11% Se). The polar vibrations' mean frequency, weighted by what each adds and taken over inverse squares, is 185 cm⁻¹.", "The lowest optical vibration's kinetic energy is 37% O, 31% Se and 28% Cu, and the highest one's 82% O and 18% Se.", "The structure's symmetry forbids piezoelectricity.", "For comparison, the crystal was relaxed again and calculated wholly in PBEsol, with a U of 7 eV on Cu. Its volume there is 0.5% larger. Its gap on the k-mesh is then 2.06 eV. That gives a mean electronic permittivity of 3.49 and a static one of 7.77, with the lowest vibration at 59 cm⁻¹. That relaxation, and any run in PBEsol with phonons or Berry phases, count in this record's times, but not in its values.", "The remaining notes are on the crystal's structure and ground state.", "Without a U, the gap in r²SCAN of a compound with moments on an open d shell can be several times too narrow."]}, "run_times": {"this_property": ["r²SCAN finite-difference Γ-point phonons with their ground state (24 atoms, 48 k-points, spin-polarised): 15 min on 16 vCPUs (AMD EPYC).", "r²SCAN single point with Berry-phase polarisation, 37 runs (24 atoms, 120 k-points, spin-polarised): 23 to 56 s each on 16 vCPUs, summing to 24 min.", "HSE06 single point (24 atoms, 20 k-points, spin-polarised): 50 s on 16 vCPUs (AMD EPYC).", "HSE06 DFPT permittivity and Born charges with their ground state (24 atoms, 20 k-points, further k-points of its own for the field's response, spin-polarised): 6.2 min on 32 vCPUs (AMD EPYC).", "PBEsol+U single point, 3 runs (24 atoms, spin-polarised): from 9 s (36 k-points) to 33 s (144 k-points) on 16 vCPUs, summing to 53 s.", "PBEsol+U single point, 2 runs (24 atoms, 24 k-points, spin-polarised, light settings): 18 to 20 s each on 4 vCPUs (AMD EPYC).", "PBEsol+U search for the lowest filling of the orbitals, 2 runs (24 atoms, 12 k-points, spin-polarised, light settings): 15 to 19 s each on 4 vCPUs (AMD EPYC).", "PBEsol+U relaxation (24 atoms, 36 k-points, spin-polarised, 6 steps): 13 s on 16 vCPUs (AMD EPYC).", "PBEsol+U single point with band energies, 3 runs (24 atoms, 144 k-points, spin-polarised): from 38 s (bands at 60 k-points) to 55 s (bands at 84 k-points) on 16 vCPUs (AMD EPYC), summing to 2.2 min.", "PBEsol+U DFPT Γ-point phonons, permittivity and Born charges with their ground state (24 atoms, 48 k-points, further k-points of its own for the field's response, spin-polarised): 3.2 min on 16 vCPUs (AMD EPYC).", "Together these used 16 vCPU-hours."]}}